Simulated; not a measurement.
{"formula": "Ca2BN2Cl", "space_group": "Pnma", "property": "dielectric response", "method": {"name": "r²SCAN perturbation theory, at 0 K", "program": "dft", "known_error": "In our tests against measurements, in r²SCAN, electronic permittivities of main-group and closed-shell compounds were typically 4% too high (65 crystals), and static ones under 20 were 4% off (85, mostly measured at room temperature)."}, "notes": ["The indices and the reflectance, at normal incidence, hold well below the gap and above the vibrations, and the polarisability is by Clausius and Mossotti's relation. A single permittivity is a mean over directions, and the single index and the reflectance follow from the mean electronic permittivity. The principal indices are listed lowest first, and the birefringence is their spread.", "Tensors have x along a and y in the plane of a and b, and a Born tensor is that of the atom at its site's listed position, with a row for each direction of the field. An element's sites are numbered in the structure's order.", "The listed frequencies are harmonic, at Γ and transverse, with each degenerate set given once. Stability away from Γ wasn't calculated.", "The remaining notes are on the crystal's structure and ground state.", "The gap in r²SCAN is typically 20 to 30% too narrow, by our tests."], "structure": {"cell": {"a": 11.639, "b": 3.889, "c": 8.989}, "sites": [["Ca", "4c", 0.0898, 0.25, 0.1091], ["Ca", "4c", 0.17, 0.25, 0.5502], ["B", "4c", 0.3346, 0.25, 0.3185], ["N", "4c", 0.2871, 0.25, 0.1837], ["N", "4c", 0.3775, 0.25, 0.4575], ["Cl", "4c", 0.4387, 0.25, 0.8471]], "relaxed_in": "r²SCAN", "starting_structure": "a measured one from the Crystallography Open Database"}, "values": {"static_permittivity": 8.35, "electronic_permittivity": 3.5, "ionic_permittivity": 4.85, "refractive_index": 1.87, "principal_refractive_indices": [1.818, 1.838, 1.955], "birefringence": 0.137, "reflectance_below_the_gap": 0.092, "electronic_polarisability_Å3_per_formula_unit": 11.0, "static_permittivity_tensor": [[8.56, 0, 0], [0, 8.03, 0], [0, 0, 8.48]], "electronic_permittivity_tensor": [[3.38, 0, 0], [0, 3.3, 0], [0, 0, 3.82]], "born_charges_e": [{"site": "Ca1", "mean": 2.39, "tensor": [[2.52, 0, 0.03], [0, 2.38, 0], [0.17, 0, 2.28]]}, {"site": "Ca2", "mean": 2.33, "tensor": [[2.2, 0, -0.12], [0, 2.49, 0], [-0.07, 0, 2.3]]}, {"site": "B", "mean": 1.1, "tensor": [[0.39, 0, 1.22], [0, 0, 0], [1.27, 0, 2.91]]}, {"site": "N1", "mean": -2.27, "tensor": [[-1.93, 0, -0.59], [0, -1.84, 0], [-0.75, 0, -3.04]]}, {"site": "N2", "mean": -2.29, "tensor": [[-2.03, 0, -0.48], [0, -1.7, 0], [-0.47, 0, -3.12]]}, {"site": "Cl", "mean": -1.27, "tensor": [[-1.15, 0, -0.02], [0, -1.33, 0], [0.08, 0, -1.32]]}], "infrared_active_frequencies_cm-1": [65, 100, 143, 156, 156, 161, 173, 178, 198, 203, 243, 245, 291, 294, 296, 318, 330, 354, 356, 358, 589, 626, 631, 1079, 1082, 1716, 1757], "permittivity_that_each_adds": [0.0, 0.03, 0.55, 0.08, 0.02, 0.0, 0.39, 0.09, 0.12, 0.64, 0.0, 0.09, 0.55, 0.82, 0.56, 0.18, 0.3, 0.01, 0.1, 0.05, 0.09, 0.03, 0.0, 0.0, 0.0, 0.11, 0.02], "other_optical_frequencies_cm-1": [77, 86, 88, 102, 110, 111, 125, 135, 148, 156, 160, 163, 167, 182, 183, 190, 196, 204, 227, 254, 256, 290, 297, 297, 300, 303, 308, 331, 355, 355, 356, 356, 386, 589, 589, 589, 626, 637, 1078, 1078, 1729, 1794], "highest_polar_longitudinal_frequency_cm-1": 1791}, "ground_state": {"method": "r²SCAN", "program": "dft", "energy_above_hull_meV_per_atom": 0, "magnetic_order": "none"}, "notes_on_the_results": {"notes": ["Of the 4.85 that the ions add to the mean permittivity, 0.82 comes from the vibration at 294 cm⁻¹ (kinetic energy 47% N, 30% Ca and 24% B), 0.64 from that at 203 cm⁻¹ (66% Ca, 22% Cl and 11% N) and 0.56 from that at 296 cm⁻¹ (59% N, 27% Ca and 15% B). The lowest vibration that adds 0.1 or more is at 143 cm⁻¹ (76% Cl and 17% Ca), and adds 0.55. The polar vibrations' mean frequency, weighted by what each adds and taken over inverse squares, is 224 cm⁻¹.", "The lowest optical vibration's kinetic energy is 49% Ca, 28% Cl and 19% N, and the highest one's 70% B and 30% N.", "The structure's symmetry forbids piezoelectricity."]}, "run_times": {"this_property": ["r²SCAN DFPT Γ-point phonons, permittivity and Born charges with their ground state (24 atoms, 24 k-points, further k-points of its own for the field's response): 36 s on 16 vCPUs (AMD EPYC)."]}}